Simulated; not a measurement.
{"formula": "TiRhAu", "space_group": "Cmcm", "property": "plasma frequency and Fermi velocity", "method": {"name": "r²SCAN", "program": "The DFT code and BoltzTraP2 26.3.1", "known_error": "In our tests on 28 metals, its plasma frequencies missed the measured ones by 13% in the median and were mostly too high, most of all in the magnets Fe and FeSn, at 1.7 and 2.6 times the measured."}, "notes": ["BoltzTraP2 interpolated the bands from 342 irreducible k-points. The sums over the Fermi surface are at 300 K, without spin–orbit coupling. The plasma frequency is Drude's, unscreened. All electrons are taken to have one mean free path λ, which isn't calculated. Correlations that make electrons heavier are left out."], "values": {"plasma_frequency_eV": 3.62, "rms_fermi_velocity_1e5_m_per_s": 3.67, "resistivity_times_mean_free_path_1e-16_ohm_m2": 15.4, "lowest_plasma_frequency_eV": 2.93, "highest_plasma_frequency_eV": 4.09, "resistivity_times_mean_free_path_along_best_axis_1e-16_ohm_m2": 13.4, "resistivity_times_mean_free_path_along_worst_axis_1e-16_ohm_m2": 18.6}, "structure": {"cell": {"a": 3.835, "b": 11.97, "c": 4.112}, "sites": [["Ti", "4c", 0, 0.1126, 0.25], ["Rh", "4c", 0, 0.7488, 0.25], ["Au", "4c", 0, 0.4223, 0.25]], "relaxed_in": "r²SCAN", "starting_structure": "a calculated one from the Alexandria database"}, "ground_state": {"method": "r²SCAN", "program": "dft", "energy_above_hull_meV_per_atom": 42, "magnetic_order": "none"}, "notes_on_the_results": {"notes": ["The plasma frequency is 4.09 eV along c, 3.75 along a and 2.93 along b, with a root mean square of 3.62. On their own k-mesh, these sums have 0.59 states per eV and atom at the Fermi level.", "The resistivity times λ is 13.4 × 10⁻¹⁶ Ω m² along c, 15.0 along a and 18.6 along b, with a harmonic mean of 15.4."]}, "run_times": {"this_property": ["r²SCAN single point with band energies, 2 runs (6 atoms, 480 k-points): 19 s (bands at 149 k-points) and 35 s (bands at 320 k-points) on 4 vCPUs (Intel Xeon).", "r²SCAN single point with band energies (6 atoms, 480 k-points, bands at 342 k-points): 6 s on 16 vCPUs (AMD EPYC).", "BoltzTraP2, band interpolation and Boltzmann transport, 2 runs (6 atoms, 6 bands): 5 s (149 irreducible k-points) and 5 s (342 irreducible k-points) on 4 vCPUs (Intel Xeon).", "Together these used 5.9 vCPU-minutes."]}}